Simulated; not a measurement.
{"formula": "LiAuBr4", "space_group": "P2_1/c", "property": "band gap", "method": {"name": "HSE06, without phonons or spin–orbit coupling, but for the values that name the coupling", "program": "dft", "known_error": "In our one test on a compound with trivalent Cu, Ag or Au, the mixed-valent AgO, HSE06's gap was a few tenths of an eV narrower than the measured one, though it often overstates other metals' gaps between d levels."}, "notes": ["The change that spin–orbit coupling makes to the gap is from HSE06 made self-consistent with it.", "Coordinates of k are in the reciprocal axes of the conventional cell."], "caution": "The crystal's structure or ground state is in some doubt; see the notes after the results.", "values": {"band_gap_eV": 1.83, "gap_type": "indirect", "valence_top_at": "Γ", "conduction_bottom_at": "zone-boundary point k = (0.5, 0, 0)", "least_direct_gap_eV": 1.97, "least_direct_gap_at": "zone-boundary point k = (0.5, 0, 0)", "band_gap_with_spin_orbit_eV": 1.82, "least_direct_gap_with_spin_orbit_eV": 1.93}, "structure": {"cell": {"a": 6.584, "b": 4, "c": 13.41, "beta": 116.29}, "sites": [["Li", "2a", 0, 0, 0], ["Au", "2d", 0.5, 0, 0.5], ["Br", "4e", 0.1927, 0.162, 0.8601], ["Br", "4e", 0.2984, 0.5016, 0.1164]], "relaxed_in": "r²SCAN+rVV10", "starting_structure": "a calculated one from the Open Quantum Materials Database"}, "ground_state": {"method": "r²SCAN+rVV10", "program": "dft", "energy_above_hull_meV_per_atom": 0, "band_gap_eV": 1.12, "band_gap_with_spin_orbit_eV": 1.09, "magnetic_order": "none"}, "notes_on_the_results": {"notes": ["In hindsight, the test on AgO probably shows no error of HSE06's.", "The remaining notes are on the crystal's structure and ground state.", "Learned potentials relaxed some other structures of this formula and put them higher, and DFT didn't calculate them, so one may still be lower."]}, "run_times": {"this_property": ["HSE06 single point (12 atoms, 48 k-points): 19 s on 16 vCPUs (AMD EPYC).", "HSE06 single point with band energies (12 atoms, 12 k-points, bands at 2 k-points): 11 s on 16 vCPUs (AMD EPYC).", "HSE06+SOC single point with band energies (12 atoms, 12 k-points, bands at 2 k-points): 53 s on 16 vCPUs (AMD EPYC).", "Together these used 22 vCPU-minutes."]}}